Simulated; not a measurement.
{"formula": "LiCuO", "space_group": "I4/mmm", "property": "point defect", "of": {"defect": "Li on Cu's site"}, "method": {"name": "HSE06 supercell at one k-point, with the atoms held where r²SCAN left them after a search in PBEsol, and corrected for its size", "program": "VASP 6.6.1, with our DFT code for the band gap and the permittivities, and pydefect 0.10.1 for the correction"}, "notes": ["Charges from +2 to −2 were calculated, in a supercell of 96 atoms whose images lie 11.4 Å apart. There, at one mean-value k-point, away from Γ, VASP relaxed 14 defect structures with PBEsol, and then, with r²SCAN, the best at each charge that the defect held. A relaxation stops, often at its first step in the second functional, once it is predicted to gain under 4 meV more in the first or 8 meV in the second, and that gain is counted. One that runs out of steps may have up to 50 meV left. The size correction (after Kumagai and Oba) uses a static permittivity of 6.4 to 8.6 by axis.", "VASP then ran HSE06 on one of the defect's structures and on the perfect cell, with the atoms held. Those are the states that were stable in r²SCAN or might become so, and the hybrid hasn't tested any other charge. The valence-band top is the perfect cell's highest level, moved by r²SCAN's step from its k-point to the true top, and the gap of 2.3 eV is HSE06's by our DFT code.", "An electron that might trap itself beside it wasn't sought. Only the nearest neighbours are listed, so longer bonds may be left out.", "The remaining notes are on the crystal's structure and ground state.", "r²SCAN puts Cu's and Ag's filled d levels too high, so such a compound's gap is typically 0.8 to 1.5 eV too narrow, and can close."], "values": {"host_band_gap_eV": 2.29, "stable_charges": [0], "transition_levels": []}, "structure": {"cell": {"a": 8.394, "c": 3.824}, "sites": [["Li", "8i", 0.3518, 0, 0], ["Cu", "8h", 0.3412, 0.3412, 0], ["O", "8j", 0.1904, 0.5, 0]], "relaxed_in": "r²SCAN", "starting_structure": "a measured one from the Crystallography Open Database"}, "ground_state": {"method": "r²SCAN", "program": "our DFT code", "energy_above_hull_meV_per_atom": 0, "magnetic_order": "none"}, "notes_on_the_results": {"notes": ["The defect is neutral at every Fermi level, with no level found in the gap. No positive state was found to be stable in the gap. No negative state was found to be stable in the gap.", "Counting from the valence-band top, the study from r²SCAN's energies, in the same gap, has no level in the gap.", "At a charge of 0, it has 2 O at 1.83 Å, where Cu had 2 O at 1.84 Å."], "on_the_method": {"known_error": "This sort of defect wasn't checked systematically, but donors' levels deeper than 0.1 eV were 0.3 eV from measured ones on average, and anion vacancies' 0.5 eV."}}, "run_times": {"this_property": ["Our DFT code, r²SCAN single point (12 atoms, 81 k-points): 9 s on 4 vCPUs (AMD EPYC).", "Our DFT code, HSE06 single point with band energies (12 atoms, 192 k-points, bands at 2 k-points): 51 s on 16 vCPUs (AMD EPYC).", "Our DFT code, r²SCAN single point with band energies (12 atoms, 192 k-points, bands at 4 k-points): 8 s on 4 vCPUs (AMD EPYC).", "Our DFT code, r²SCAN DFPT Γ-point phonons, permittivity and Born charges with their ground state (12 atoms, 160 k-points, further k-points of its own for the field's response): 24 s on 16 vCPUs (AMD EPYC).", "pydefect, finite-size charge corrections, 11 runs: 2 to 4 s each on 4 vCPUs (AMD EPYC), summing to 29 s.", "Its runs, timed or not, include those on the perfect crystal, and the semilocal search for the defect's structures."]}}